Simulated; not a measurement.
{"formula": "Ag3IrO4", "space_group": "P4_122", "property": "electric field gradients and quadrupole couplings", "method": {"name": "r²SCAN", "program": "dft", "known_error": "These runs use the DFT code's usual PAW data, as the ground state did."}, "notes": ["The gradients are for atoms at rest. Vzz is the tensor's principal value of largest size. A coupling is the size of eQVzz/h, for the isotope's tabulated quadrupole moment Q (Stone, IAEA, INDC(NDS)-0833, 2021). A site's number counts its element's sites in the structure's order.", "Spin–orbit coupling is left out, which can move the gradients at and beside Ir. In our tests it moved some heavy elements' by next to nothing, and Bi's in Bi₂Se₃ by over half.", "The gradients are those of the magnetic state, whose order, uneven filling of the orbitals or slight distortion can give a site a gradient or an asymmetry that the structure's symmetry forbids. Where it makes a site's atoms differ, the largest is given. An NQR line leaves out the hyperfine field of that order, which would split it.", "The gradient at Ir depends on how its open d shell is filled, which spin–orbit coupling, left out here, can change. In our tests on four salts of Fe with nearly degenerate d orbitals, the splittings were mostly 1.6 to 3 times too large.", "The remaining notes are on the crystal's structure and ground state.", "The magnetic orders were compared without spin–orbit coupling, which is strong on Ir, and can change which is lowest.", "r²SCAN can choose the wrong magnetic order, or give one to a crystal that really has none."], "caution": "Some of these results are doubtful; see the notes after them.", "structure": {"cell": {"a": 7.225, "c": 8.277}, "sites": [["Ag", "4a", 0, 0.186, 0], ["Ag", "4a", 0, 0.7513, 0], ["Ag", "4b", 0.5, 0.7984, 0], ["Ir", "4b", 0.5, 0.2779, 0], ["O", "8d", 0.0852, 0.3122, 0.7404], ["O", "8d", 0.3072, 0.473, 0.9858]], "relaxed_in": "r²SCAN", "starting_structure": "a calculated one from the Alexandria database"}, "values": {"sites": {"Ag1": {"Vzz_1e21_V_per_m2": 6.37, "asymmetry": 0.73}, "Ag2": {"Vzz_1e21_V_per_m2": -16.0, "asymmetry": 0.18}, "Ag3": {"Vzz_1e21_V_per_m2": 6.52, "asymmetry": 0.01}, "Ir": {"Vzz_1e21_V_per_m2": 10.6, "asymmetry": 0.82, "Vzz_axis": "at right angles to c", "isotope": "191Ir", "quadrupole_coupling_size_MHz": 209, "highest_NQR_line_MHz": 116}, "O1": {"Vzz_1e21_V_per_m2": 5.23, "asymmetry": 0.44, "isotope": "17O", "quadrupole_coupling_size_MHz": 3.24, "highest_NQR_line_MHz": 0.937}, "O2": {"Vzz_1e21_V_per_m2": -6.8, "asymmetry": 0.55, "isotope": "17O", "quadrupole_coupling_size_MHz": 4.21, "highest_NQR_line_MHz": 1.2}}}, "ground_state": {"method": "r²SCAN", "program": "dft", "energy_above_hull_meV_per_atom": 54, "magnetic_order": "antiferromagnetic"}, "notes_on_the_results": {"notes": ["By Löwdin's projections in the DFT code, Ir's d orbitals hold 6.83 electrons, and dxy + dx²−y² − (dxz + dyz)/2 − dz² is +0.18, with z along the axis of Vzz. These counts move charge from anions to cations, so they compare only between sites with like neighbours, and to about 0.03 electron. A positive imbalance makes Vzz more positive, but uneven p orbitals, which aren't counted, often outweigh it.", "The gradient at Ir is less sure than the known error says.", "Where the asymmetry is near 1, Vzz's sign and axis say little.", "The remaining notes are on the crystal's structure and ground state.", "Without a U, the gap in r²SCAN of a compound with moments on an open d shell can be several times too narrow.", "We don't give the band gap with spin–orbit coupling, which is in doubt."]}, "run_times": {"this_property": ["r²SCAN single point with electric field gradients (64 atoms, 108 k-points, spin-polarised): 3.3 min on 16 vCPUs (Intel Xeon).", "r²SCAN single point (64 atoms, 108 k-points, spin-polarised): 7.4 min on 16 vCPUs (AMD EPYC).", "Together these used 2.9 vCPU-hours."]}}